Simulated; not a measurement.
{"material": "amorphous AlLaO₃ on Ge", "family": "amorphous insulators on silicon, germanium and other cubic channels", "design": {"channel": "Ge", "host": "Al", "guest": "La", "share": 0.5, "nitrogen": 0}, "what": "one periodic stack of amorphous AlLaO₃ and Ge(001), with two interfaces", "formula": "Al26La26Ge88O94", "method": "A stack is periodic, with two abrupt interfaces on Ge(001), and has no native oxide, interlayer, hydrogen or fixed charge. The insulator has just enough extra anions to take the electrons of the faces' cut bonds. The insulator was melted and quenched between the faces by the learned potential PET-MAD, with every mass set to 25 u, under restraints that keep the channel whole, its back bonds free of anions, the anions apart and the film unpolarised. Then r²SCAN relaxed it for up to about eight steps at one k-point, with the channel's inner planes held, and lined up the two sides by the potentials at their atoms. The insulator's edges are medians over 6 cells of the glass alone, which PET-MAD quenched and r²SCAN relaxed. They are from PBE0 with 1/ε∞ of exact exchange, in one snapshot of PET-MAD's zero-point and 300 K vibrations. The channel's edges are HSE06's at r²SCAN's lattice, with the valence edge raised as spin–orbit coupling raises r²SCAN's. The code is our DFT code, but for the channel's lattice and spin–orbit shift and the glass's ε∞, which are VASP's.", "check_against_measurements": {"summary": "This method failed its check, against internal photoemission from one group on 12 channels and photoemission from seven groups on silicon. Between channels, a change in the insulator's conduction edge over the channel's valence edge was 0.68 eV off (root mean square), where 0.5 was allowed and predicting no change gives 0.70. A change of insulator was 0.69 eV off for electrons, against 0.64, and 0.87 for holes, against 0.92. Without silica, both were about twice as far off as predicting no change. Against internal photoemission, the conduction edges of insulators other than silica lay 0.5 eV too low on silicon, on average, and 0.5 eV too high on germanium. Barriers for holes were 0.7 eV too high on average, and Al₂O₃'s and HfO₂'s on silicon 0.9 to 2.3 eV too high. Nine of the alloy channels weren't compared, SiGe among them. The channel's gap, which the barrier for electrons subtracts, is unchecked, as are the density, the permittivity and the bonds.", "properties": {}}, "caveats": ["The potential feels no long-range field, and it sets where the ions near the interface end up, and so the interface's dipole. Melting eight pairs again in r²SCAN moved their mean barriers by up to 0.7 eV, and the standard errors leave that out.", "A stack has a gap if r²SCAN gives it over 0.3 eV at its one k-point. The others are averaged in, and the mean is unsound if they are the majority.", "By our own rule, a cell is partly crystallised if its cations' strongest Bragg peak is over half a perfect crystal's. Glassy ones have 0.15 to 0.4 of it, and some lie between.", "The hybrid's gaps of these glasses can miss those of real films by about 2 eV either way. Silica's is 9.9 eV against a measured 8.9 (Afanas'ev and Stesmans, 2000)."], "against_photoemission": "This very pair wasn't compared. In the check's Al₂O₃ on Ge, the insulator's conduction edge over the channel's valence edge is 0.58 eV above one group's measured value, and the barrier for holes is 0.48 eV above what follows from that group's gap of the insulator. In the check's Hf₂La₂O₇ on Ge, the insulator's conduction edge over the channel's valence edge is 0.71 eV above one group's measured value, and the barrier for holes is 0.65 eV below what follows from that group's gap of the insulator. This design may miss by another amount.", "this_stack": {"electron_barrier_ev": 3.066, "hole_barrier_ev": 2.458, "r2scan_gap_at_one_k_point_ev": 0.941}, "mean_of_all_stacks": {"electron_barrier_ev": 3.098, "hole_barrier_ev": 2.426, "percent_with_a_gap": 100.0}, "partly_crystallised": false, "strongest_bragg_peak_of_the_cations": 0.151, "mean_atom_of_the_channel_faces": {"bonds_to_insulator_anions": 2.0, "bonds_to_insulator_cations": 0.0, "bonds_along_the_face": 0.0, "share_with_under_four_bonds": 0.0}, "largest_force_left_ev_angstrom": 0.075, "quench_ps": 13.8, "structure_from_learned_potential": {"lattice_angstrom": [[11.361, 0.0, 0.0], [0.0, 11.361, 0.0], [0.0, 0.0, 33.033]], "sites_fractional": [["Ge", 0.0146, 0.9832, 0.433], ["Ge", 0.274, 0.2795, 0.4265], ["Ge", 0.0386, 0.5241, 0.4318], ["Ge", 0.2532, 0.7267, 0.4229], ["Ge", 0.5245, 0.0269, 0.4263], ["Ge", 0.7372, 0.2364, 0.4233], ["Ge", 0.4826, 0.4875, 0.4311], ["Ge", 0.7978, 0.777, 0.4351], ["Ge", 0.1326, 0.384, 0.3853], ["Ge", 0.3801, 0.1332, 0.3855], ["Ge", 0.1369, 0.8729, 0.3855], ["Ge", 0.3876, 0.6173, 0.3822], ["Ge", 0.6237, 0.3806, 0.3865], ["Ge", 0.8907, 0.1216, 0.3895], ["Ge", 0.6404, 0.8751, 0.3903], ["Ge", 0.8867, 0.6263, 0.3905], ["Ge", 0.0042, 0.2537, 0.3454], ["Ge", 0.2548, 0.0045, 0.3442], ["Ge", 0.0027, 0.7521, 0.3444], ["Ge", 0.2535, 0.5028, 0.3414], ["Ge", 0.5034, 0.2554, 0.3428], ["Ge", 0.7585, 0.0026, 0.3453], ["Ge", 0.509, 0.7559, 0.345], ["Ge", 0.7541, 0.5059, 0.3463], ["Ge", 0.125, 0.125, 0.3009], ["Ge", 0.375, 0.375, 0.3009], ["Ge", 0.125, 0.625, 0.3009], ["Ge", 0.375, 0.875, 0.3009], ["Ge", 0.625, 0.125, 0.3009], ["Ge", 0.875, 0.375, 0.3009], ["Ge", 0.625, 0.625, 0.3009], ["Ge", 0.875, 0.875, 0.3009], ["Ge", 0.0, 0.0, 0.2579], ["Ge", 0.25, 0.25, 0.2579], ["Ge", 0.0, 0.5, 0.2579], ["Ge", 0.25, 0.75, 0.2579], ["Ge", 0.5, 0.0, 0.2579], ["Ge", 0.75, 0.25, 0.2579], ["Ge", 0.5, 0.5, 0.2579], ["Ge", 0.75, 0.75, 0.2579], ["Ge", 0.125, 0.375, 0.2149], ["Ge", 0.375, 0.125, 0.2149], ["Ge", 0.125, 0.875, 0.2149], ["Ge", 0.375, 0.625, 0.2149], ["Ge", 0.625, 0.375, 0.2149], ["Ge", 0.875, 0.125, 0.2149], ["Ge", 0.625, 0.875, 0.2149], ["Ge", 0.875, 0.625, 0.2149], ["Ge", 0.0, 0.25, 0.172], ["Ge", 0.25, 0.0, 0.172], ["Ge", 0.0, 0.75, 0.172], ["Ge", 0.25, 0.5, 0.172], ["Ge", 0.5, 0.25, 0.172], ["Ge", 0.75, 0.0, 0.172], ["Ge", 0.5, 0.75, 0.172], ["Ge", 0.75, 0.5, 0.172], ["Ge", 0.125, 0.125, 0.129], ["Ge", 0.375, 0.375, 0.129], ["Ge", 0.125, 0.625, 0.129], ["Ge", 0.375, 0.875, 0.129], ["Ge", 0.625, 0.125, 0.129], ["Ge", 0.875, 0.375, 0.129], ["Ge", 0.625, 0.625, 0.129], ["Ge", 0.875, 0.875, 0.129], ["Ge", 0.9965, 0.0035, 0.0878], ["Ge", 0.249, 0.2496, 0.0855], ["Ge", 0.996, 0.5011, 0.085], ["Ge", 0.2523, 0.7503, 0.0864], ["Ge", 0.5035, 0.9941, 0.0835], ["Ge", 0.7513, 0.2491, 0.0839], ["Ge", 0.5048, 0.4973, 0.0854], ["Ge", 0.7477, 0.7516, 0.0848], ["Ge", 0.1201, 0.3756, 0.0429], ["Ge", 0.374, 0.1199, 0.0432], ["Ge", 0.1233, 0.879, 0.0479], ["Ge", 0.3832, 0.6307, 0.0444], ["Ge", 0.6306, 0.3748, 0.0398], ["Ge", 0.8773, 0.1226, 0.0417], ["Ge", 0.6279, 0.8708, 0.0371], ["Ge", 0.8716, 0.6267, 0.0419], ["Ge", 0.0188, 0.2303, 0.9992], ["Ge", 0.2242, 0.014, 0.003], ["Ge", 0.9915, 0.7699, 0.0048], ["Ge", 0.2644, 0.4947, 0.0056], ["Ge", 0.4778, 0.2649, 0.0021], ["Ge", 0.777, 0.9827, 0.9963], ["Ge", 0.5169, 0.7217, 0.9944], ["Ge", 0.7357, 0.5206, 0.9961], ["O", 0.8061, 0.5927, 0.5548], ["Al", 0.8492, 0.7198, 0.5302], ["O", 0.8812, 0.9611, 0.7577], ["Al", 0.3225, 0.075, 0.8655], ["O", 0.48, 0.9834, 0.475], ["O", 0.7181, 0.0031, 0.6185], ["La", 0.3097, 0.3468, 0.9203], ["Al", 0.7316, 0.9533, 0.5675], ["O", 0.4871, 0.2239, 0.9516], ["O", 0.7987, 0.4657, 0.6216], ["O", 0.2558, 0.3922, 0.8576], ["O", 0.6258, 0.9886, 0.7866], ["O", 0.3147, 0.7497, 0.6417], ["O", 0.7569, 0.0858, 0.5379], ["O", 0.7555, 0.738, 0.4853], ["O", 0.4519, 0.1158, 0.5823], ["O", 0.9821, 0.2011, 0.5062], ["O", 0.294, 0.1331, 0.8177], ["O", 0.7014, 0.3097, 0.77], ["Al", 0.2646, 0.0479, 0.7759], ["O", 0.3299, 0.906, 0.7716], ["O", 0.0583, 0.729, 0.9591], ["O", 0.2437, 0.5352, 0.9543], ["O", 0.0029, 0.704, 0.5256], ["La", 0.179, 0.7999, 0.8163], ["O", 0.1297, 0.1797, 0.698], ["O", 0.0211, 0.9831, 0.9108], ["O", 0.4485, 0.767, 0.9489], ["O", 0.8857, 0.8717, 0.9833], ["O", 0.0116, 0.493, 0.5864], ["La", 0.8937, 0.1242, 0.8838], ["O", 0.186, 0.713, 0.7088], ["La", 0.0202, 0.8795, 0.7097], ["Al", 0.8234, 0.1147, 0.6299], ["O", 0.6041, 0.8541, 0.854], ["O", 0.7207, 0.2332, 0.6306], ["La", 0.8333, 0.7431, 0.796], ["O", 0.9717, 0.5714, 0.6707], ["O", 0.2676, 0.2933, 0.6038], ["O", 0.2005, 0.5077, 0.6483], ["O", 0.025, 0.7526, 0.7706], ["O", 0.6276, 0.1388, 0.4453], ["O", 0.9249, 0.0983, 0.669], ["Al", 0.3532, 0.4377, 0.7265], ["O", 0.2441, 0.9399, 0.956], ["O", 0.4876, 0.4553, 0.8963], ["La", 0.664, 0.5059, 0.7532], ["La", 0.1823, 0.812, 0.5158], ["Al", 0.1274, 0.14, 0.5025], ["O", 0.7006, 0.092, 0.8639], ["Al", 0.8589, 0.4628, 0.574], ["O", 0.0306, 0.3198, 0.6499], ["La", 0.5701, 0.9315, 0.9177], ["O", 0.2165, 0.605, 0.5425], ["O", 0.2296, 0.1513, 0.9009], ["Al", 0.7437, 0.3678, 0.6563], ["O", 0.1487, 0.9273, 0.6511], ["Al", 0.3129, 0.4015, 0.637], ["O", 0.8417, 0.911, 0.8449], ["Al", 0.8961, 0.3902, 0.9231], ["Al", 0.5242, 0.5414, 0.6544], ["O", 0.2008, 0.2226, 0.4674], ["O", 0.9912, 0.1541, 0.8234], ["La", 0.539, 0.1271, 0.6465], ["O", 0.3447, 0.3316, 0.6851], ["O", 0.4658, 0.0696, 0.8816], ["La", 0.5991, 0.2544, 0.8911], ["La", 0.4199, 0.483, 0.8287], ["O", 0.0469, 0.5117, 0.813], ["La", 0.3891, 0.5025, 0.538], ["O", 0.4677, 0.4118, 0.7594], ["O", 0.007, 0.4509, 0.8941], ["O", 0.1159, 0.0125, 0.7671], ["O", 0.0922, 0.6969, 0.8737], ["O", 0.6691, 0.1372, 0.7133], ["Al", 0.0769, 0.6191, 0.5642], ["O", 0.5088, 0.5634, 0.4762], ["La", 0.7014, 0.9267, 0.7178], ["Al", 0.8759, 0.1795, 0.5461], ["O", 0.5119, 0.2954, 0.8329], ["O", 0.096, 0.9996, 0.4797], ["O", 0.3619, 0.373, 0.994], ["La", 0.1222, 0.1285, 0.623], ["La", 0.3289, 0.9147, 0.6955], ["O", 0.0766, 0.7218, 0.6044], ["Al", 0.1901, 0.8176, 0.6159], ["O", 0.9608, 0.2776, 0.9532], ["O", 0.5906, 0.916, 0.5482], ["La", 0.125, 0.3253, 0.8146], ["O", 0.4333, 0.4774, 0.616], ["Al", 0.9731, 0.0755, 0.7778], ["O", 0.204, 0.1337, 0.5483], ["Al", 0.3341, 0.2091, 0.5653], ["La", 0.2361, 0.7243, 0.9255], ["La", 0.0427, 0.5634, 0.7404], ["O", 0.6113, 0.6032, 0.9771], ["O", 0.6537, 0.7526, 0.7531], ["O", 0.8503, 0.3372, 0.5432], ["O", 0.3383, 0.6875, 0.8254], ["La", 0.5035, 0.7912, 0.7992], ["O", 0.37, 0.3877, 0.4482], ["La", 0.5347, 0.7758, 0.4934], ["Al", 0.2661, 0.6341, 0.6733], ["O", 0.8499, 0.8173, 0.6837], ["Al", 0.1684, 0.0141, 0.9155], ["O", 0.7875, 0.3108, 0.4656], ["O", 0.4185, 0.2918, 0.5312], ["O", 0.9037, 0.8839, 0.4501], ["O", 0.8386, 0.3265, 0.6961], ["Al", 0.9793, 0.2313, 0.6928], ["O", 0.598, 0.6695, 0.639], ["O", 0.1295, 0.1272, 0.9823], ["O", 0.8474, 0.5742, 0.7588], ["O", 0.8601, 0.6396, 0.8616], ["O", 0.397, 0.5613, 0.6927], ["O", 0.8002, 0.4928, 0.9483], ["O", 0.5126, 0.9336, 0.6718], ["Al", 0.0028, 0.5681, 0.8604], ["O", 0.9308, 0.1952, 0.7452], ["O", 0.4695, 0.6897, 0.5484], ["O", 0.7368, 0.034, 0.9483], ["O", 0.9961, 0.4564, 0.4771], ["O", 0.8181, 0.8283, 0.5666], ["La", 0.9059, 0.8089, 0.9073], ["O", 0.7116, 0.772, 0.9218], ["O", 0.6209, 0.4413, 0.6783], ["O", 0.3458, 0.1262, 0.7389], ["Al", 0.7792, 0.2328, 0.7339], ["Al", 0.0442, 0.4699, 0.64], ["O", 0.2447, 0.9347, 0.8739], ["O", 0.2184, 0.4315, 0.7522], ["Al", 0.2794, 0.1942, 0.6976], ["La", 0.6608, 0.6037, 0.8926], ["O", 0.3272, 0.7798, 0.4662], ["La", 0.5558, 0.1267, 0.521], ["O", 0.9318, 0.1283, 0.5907], ["O", 0.3267, 0.098, 0.6593], ["Al", 0.913, 0.3396, 0.4927], ["La", 0.8271, 0.6818, 0.6332], ["O", 0.7977, 0.3084, 0.8937], ["O", 0.2658, 0.87, 0.5734], ["La", 0.5326, 0.191, 0.7786], ["Al", 0.6978, 0.9676, 0.8337], ["O", 0.5988, 0.5968, 0.8205], ["La", 0.4876, 0.8108, 0.6026], ["O", 0.1406, 0.637, 0.447]]}, "structure_after_r2scan": {"lattice_angstrom": [[11.361, 0.0, 0.0], [0.0, 11.361, 0.0], [0.0, 0.0, 33.033]], "sites_fractional": [["Ge", 0.0098, 0.9773, 0.4323], ["Ge", 0.272, 0.2738, 0.4263], ["Ge", 0.0367, 0.5201, 0.431], ["Ge", 0.2503, 0.7217, 0.4226], ["Ge", 0.5245, 0.0231, 0.4253], ["Ge", 0.7352, 0.2318, 0.4231], ["Ge", 0.4805, 0.4815, 0.4302], ["Ge", 0.7942, 0.7738, 0.4338], ["Ge", 0.1323, 0.3801, 0.3851], ["Ge", 0.379, 0.1289, 0.3856], ["Ge", 0.1356, 0.8696, 0.3857], ["Ge", 0.3854, 0.6136, 0.382], ["Ge", 0.6239, 0.3761, 0.3862], ["Ge", 0.8901, 0.1198, 0.3897], ["Ge", 0.639, 0.8725, 0.3895], ["Ge", 0.8854, 0.6237, 0.3904], ["Ge", 0.0027, 0.252, 0.3446], ["Ge", 0.2526, 0.0021, 0.3437], ["Ge", 0.0013, 0.7503, 0.344], ["Ge", 0.2514, 0.5003, 0.3408], ["Ge", 0.5012, 0.2531, 0.3425], ["Ge", 0.7578, 0.0012, 0.3449], ["Ge", 0.5067, 0.7534, 0.3444], ["Ge", 0.7525, 0.5039, 0.3455], ["Ge", 0.125, 0.125, 0.3009], ["Ge", 0.375, 0.375, 0.3009], ["Ge", 0.125, 0.625, 0.3009], ["Ge", 0.375, 0.875, 0.3009], ["Ge", 0.625, 0.125, 0.3009], ["Ge", 0.875, 0.375, 0.3009], ["Ge", 0.625, 0.625, 0.3009], ["Ge", 0.875, 0.875, 0.3009], ["Ge", 0.0, 0.0, 0.2579], ["Ge", 0.25, 0.25, 0.2579], ["Ge", 0.0, 0.5, 0.2579], ["Ge", 0.25, 0.75, 0.2579], ["Ge", 0.5, 0.0, 0.2579], ["Ge", 0.75, 0.25, 0.2579], ["Ge", 0.5, 0.5, 0.2579], ["Ge", 0.75, 0.75, 0.2579], ["Ge", 0.125, 0.375, 0.2149], ["Ge", 0.375, 0.125, 0.2149], ["Ge", 0.125, 0.875, 0.2149], ["Ge", 0.375, 0.625, 0.2149], ["Ge", 0.625, 0.375, 0.2149], ["Ge", 0.875, 0.125, 0.2149], ["Ge", 0.625, 0.875, 0.2149], ["Ge", 0.875, 0.625, 0.2149], ["Ge", 0.0, 0.25, 0.172], ["Ge", 0.25, 0.0, 0.172], ["Ge", 0.0, 0.75, 0.172], ["Ge", 0.25, 0.5, 0.172], ["Ge", 0.5, 0.25, 0.172], ["Ge", 0.75, 0.0, 0.172], ["Ge", 0.5, 0.75, 0.172], ["Ge", 0.75, 0.5, 0.172], ["Ge", 0.125, 0.125, 0.129], ["Ge", 0.375, 0.375, 0.129], ["Ge", 0.125, 0.625, 0.129], ["Ge", 0.375, 0.875, 0.129], ["Ge", 0.625, 0.125, 0.129], ["Ge", 0.875, 0.375, 0.129], ["Ge", 0.625, 0.625, 0.129], ["Ge", 0.875, 0.875, 0.129], ["Ge", 0.9955, 0.0041, 0.0883], ["Ge", 0.247, 0.2512, 0.0858], ["Ge", 0.995, 0.5014, 0.0857], ["Ge", 0.2508, 0.7519, 0.0874], ["Ge", 0.5012, 0.9955, 0.0844], ["Ge", 0.7495, 0.2502, 0.0849], ["Ge", 0.503, 0.4986, 0.0859], ["Ge", 0.7467, 0.7521, 0.0853], ["Ge", 0.1178, 0.3773, 0.043], ["Ge", 0.3714, 0.1205, 0.0438], ["Ge", 0.1219, 0.8795, 0.0486], ["Ge", 0.3788, 0.631, 0.0455], ["Ge", 0.6272, 0.3745, 0.0406], ["Ge", 0.8741, 0.1229, 0.0428], ["Ge", 0.6243, 0.8714, 0.0384], ["Ge", 0.8708, 0.6271, 0.0427], ["Ge", 0.0141, 0.2313, 0.0007], ["Ge", 0.2196, 0.0165, 0.0038], ["Ge", 0.9888, 0.7716, 0.006], ["Ge", 0.2627, 0.4953, 0.0064], ["Ge", 0.4732, 0.2664, 0.0032], ["Ge", 0.7736, 0.9816, 0.9981], ["Ge", 0.5124, 0.7224, 0.9963], ["Ge", 0.7305, 0.5226, 0.9981], ["O", 0.8007, 0.5902, 0.5536], ["Al", 0.8444, 0.7169, 0.5289], ["O", 0.8719, 0.9574, 0.7578], ["Al", 0.314, 0.0704, 0.8665], ["O", 0.4773, 0.9776, 0.4733], ["O", 0.7097, 0.0003, 0.6173], ["La", 0.3026, 0.346, 0.9204], ["Al", 0.7255, 0.9505, 0.5664], ["O", 0.4817, 0.223, 0.9532], ["O", 0.7887, 0.4633, 0.6205], ["O", 0.2477, 0.389, 0.8582], ["O", 0.6177, 0.9848, 0.7878], ["O", 0.305, 0.7459, 0.6422], ["O", 0.7486, 0.083, 0.5366], ["O", 0.7509, 0.7336, 0.4838], ["O", 0.4422, 0.1089, 0.5819], ["O", 0.9759, 0.1974, 0.5052], ["O", 0.2866, 0.1254, 0.8182], ["O", 0.6936, 0.3043, 0.7701], ["Al", 0.2562, 0.0427, 0.7761], ["O", 0.3218, 0.9006, 0.7718], ["O", 0.054, 0.7299, 0.9604], ["O", 0.2414, 0.5367, 0.9555], ["O", 0.9978, 0.6994, 0.524], ["La", 0.1716, 0.7935, 0.8158], ["O", 0.1201, 0.1796, 0.6976], ["O", 0.0109, 0.9848, 0.913], ["O", 0.4423, 0.7692, 0.9517], ["O", 0.8814, 0.8715, 0.9855], ["O", 0.0034, 0.4899, 0.5859], ["La", 0.8864, 0.1236, 0.8825], ["O", 0.1761, 0.707, 0.7095], ["La", 0.0101, 0.8733, 0.7093], ["Al", 0.8139, 0.1127, 0.6288], ["O", 0.5969, 0.8504, 0.8553], ["O", 0.7103, 0.231, 0.6305], ["La", 0.824, 0.7406, 0.7966], ["O", 0.962, 0.5691, 0.6702], ["O", 0.2594, 0.2872, 0.6043], ["O", 0.1914, 0.5038, 0.6485], ["O", 0.0154, 0.7472, 0.7716], ["O", 0.6246, 0.1359, 0.4447], ["O", 0.9157, 0.0966, 0.668], ["Al", 0.3456, 0.4339, 0.7263], ["O", 0.2355, 0.9405, 0.9572], ["O", 0.4792, 0.453, 0.897], ["La", 0.6567, 0.5013, 0.7529], ["La", 0.1791, 0.807, 0.5162], ["Al", 0.1207, 0.1363, 0.5017], ["O", 0.6916, 0.0887, 0.8653], ["Al", 0.851, 0.4598, 0.5731], ["O", 0.019, 0.3181, 0.6493], ["La", 0.5647, 0.9304, 0.9192], ["O", 0.2104, 0.5989, 0.5427], ["O", 0.2212, 0.1488, 0.9015], ["Al", 0.7342, 0.3663, 0.6557], ["O", 0.1387, 0.9226, 0.651], ["Al", 0.3037, 0.3971, 0.6369], ["O", 0.8335, 0.9096, 0.8464], ["Al", 0.8878, 0.3891, 0.9247], ["Al", 0.5141, 0.5398, 0.654], ["O", 0.1965, 0.2187, 0.467], ["O", 0.9841, 0.1507, 0.8224], ["La", 0.5291, 0.1235, 0.6465], ["O", 0.3365, 0.328, 0.6852], ["O", 0.4562, 0.0669, 0.8839], ["La", 0.591, 0.2533, 0.8919], ["La", 0.4126, 0.4796, 0.8286], ["O", 0.0386, 0.5074, 0.8143], ["La", 0.3843, 0.4983, 0.5376], ["O", 0.4592, 0.408, 0.7597], ["O", 0.9993, 0.4524, 0.897], ["O", 0.1077, 0.0078, 0.7664], ["O", 0.084, 0.6949, 0.8746], ["O", 0.6585, 0.1331, 0.713], ["Al", 0.0698, 0.6148, 0.5632], ["O", 0.5071, 0.5578, 0.4751], ["La", 0.6908, 0.9218, 0.7176], ["Al", 0.8684, 0.1764, 0.5446], ["O", 0.5012, 0.2901, 0.8338], ["O", 0.0897, 0.9955, 0.4789], ["O", 0.358, 0.3729, 0.9956], ["La", 0.1116, 0.1239, 0.6232], ["La", 0.3196, 0.9127, 0.6953], ["O", 0.0689, 0.7188, 0.6028], ["Al", 0.1815, 0.8132, 0.6159], ["O", 0.9524, 0.2767, 0.9552], ["O", 0.5844, 0.9117, 0.5475], ["La", 0.1191, 0.323, 0.8136], ["O", 0.4246, 0.4724, 0.616], ["Al", 0.9653, 0.0724, 0.7766], ["O", 0.1955, 0.1296, 0.5478], ["Al", 0.325, 0.2039, 0.5654], ["La", 0.2302, 0.7261, 0.9249], ["La", 0.0325, 0.5591, 0.7403], ["O", 0.605, 0.6033, 0.98], ["O", 0.6436, 0.7469, 0.7535], ["O", 0.8447, 0.3344, 0.5423], ["O", 0.333, 0.6858, 0.8286], ["La", 0.4959, 0.7883, 0.7999], ["O", 0.3695, 0.381, 0.4475], ["La", 0.5321, 0.7715, 0.4931], ["Al", 0.2567, 0.6301, 0.6735], ["O", 0.8391, 0.8132, 0.6831], ["Al", 0.1587, 0.0129, 0.9163], ["O", 0.7835, 0.3098, 0.4648], ["O", 0.4112, 0.2871, 0.5319], ["O", 0.8964, 0.8825, 0.4495], ["O", 0.8276, 0.3242, 0.6958], ["Al", 0.9693, 0.2297, 0.692], ["O", 0.5867, 0.6683, 0.638], ["O", 0.1264, 0.1308, 0.984], ["O", 0.8386, 0.5706, 0.7599], ["O", 0.8528, 0.6367, 0.8629], ["O", 0.3882, 0.5578, 0.6927], ["O", 0.7923, 0.4899, 0.9506], ["O", 0.504, 0.9305, 0.6716], ["Al", 0.9954, 0.565, 0.8616], ["O", 0.9211, 0.1913, 0.7443], ["O", 0.4614, 0.6881, 0.5473], ["O", 0.7294, 0.0315, 0.9508], ["O", 0.9945, 0.452, 0.4761], ["O", 0.8126, 0.8259, 0.565], ["La", 0.8987, 0.8072, 0.9079], ["O", 0.7054, 0.7696, 0.9237], ["O", 0.6132, 0.4421, 0.6781], ["O", 0.3357, 0.1218, 0.7389], ["Al", 0.7695, 0.2282, 0.7332], ["Al", 0.0351, 0.4673, 0.6396], ["O", 0.2351, 0.9306, 0.8755], ["O", 0.2111, 0.4289, 0.7525], ["Al", 0.2698, 0.1912, 0.6977], ["La", 0.6541, 0.6021, 0.8919], ["O", 0.323, 0.7743, 0.4661], ["La", 0.546, 0.1216, 0.5208], ["O", 0.9219, 0.1248, 0.5896], ["O", 0.3172, 0.0944, 0.6596], ["Al", 0.9091, 0.3372, 0.4922], ["La", 0.8175, 0.6789, 0.6321], ["O", 0.7904, 0.3086, 0.8947], ["O", 0.2591, 0.867, 0.574], ["La", 0.5241, 0.187, 0.7789], ["Al", 0.6893, 0.9647, 0.8349], ["O", 0.5928, 0.594, 0.8222], ["La", 0.4771, 0.8113, 0.6019], ["O", 0.1374, 0.6329, 0.4463]]}, "definitions": "The barrier for holes is the channel's valence edge less the insulator's, and that for electrons is the insulator's conduction edge less the channel's. By our own rule, the glass's valence edge passes over one filled level for every 20 anions, which in oxides usually puts it 0.2 to 0.7 eV under the highest, and with nitrogen can put it further. Its conduction edge passes over up to as many empty levels that are spread over fewer than ten atoms.", "run_times": ["r²SCAN and HSE06 on the channel's crystal in our DFT code (8 atoms): 44 s on 16 vCPUs (Intel Xeon).", "melt, quench and vibrations of the glass with PET-MAD, 6 runs (105 atoms): 854 to 948 s each on 4 vCPUs (Intel Xeon).", "r²SCAN relaxation of the glass in our DFT code, 6 runs (105 atoms): 147 to 746 s each on 16 vCPUs (AMD EPYC, Intel Xeon).", "levels of the glass in our DFT code, once with HSE06 and twice with dielectric-dependent PBE0, 6 runs (105 atoms): 318 to 396 s each on 16 vCPUs (AMD EPYC, Intel Xeon).", "melt and quench of the insulator on the channel with PET-MAD, 10 runs (234 atoms): 1,223 to 1,320 s each on 16 vCPUs (AMD EPYC).", "r²SCAN relaxation of the stack in our DFT code, 10 runs (234 atoms): 222 to 521 s each on 16 vCPUs (AMD EPYC, Intel Xeon)."]}